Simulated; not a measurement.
{"formula": "NaCo(SO4)F·2H2O", "space_group": "P2_1/m", "property": "lattice thermal conductivity", "of": {"temperature_K": 300}, "method": {"name": "the phonons' Boltzmann equation with three-phonon, four-phonon and isotope scattering but none by spins, and wave-like tunnelling between branches, on forces from r²SCAN+U", "program": "The DFT code, phono3py 4.13 and FourPhonon 1.3, with our own scripts for the force constants", "known_error": "In our tests near 300 K, some in PBEsol, crystals that were too anharmonic for this method or had imaginary modes came out at 0.3 to 4 times the measured value."}, "notes": ["The forces are those of the antiferromagnetic state that was calculated, at 0 K. Heat that the spins carry is left out, and so is their scattering of phonons. That scattering would lower the lattice's part, above all where the spins are disordered. In our test at 300 K, MnF₂, MnO and MnTe, and NiO and Fe₂O₃ with a U, came out at 0.7 to 1.4 times their measured conductivities, but Cr₂O₃ at 3.4 times.", "An element's sites are numbered in the order in which the structure lists them.", "Wavevectors q are in the reciprocal axes of the conventional cell.", "The remaining notes are on the crystal's structure and ground state.", "In our tests on oxides, the gap in r²SCAN with a U missed measured ones by 0.5 eV on average, and was about as often too wide as too narrow.", "r²SCAN+U can choose the wrong magnetic order, or give one to a crystal that really has none."], "caution": "Some of these results are doubtful; see the notes after them.", "structure": {"cell": {"a": 5.695, "b": 7.279, "c": 7.184, "beta": 113.67}, "sites": [["Na", "2e", 0.3763, 0.25, 0.805], ["Co", "2a", 0, 0, 0], ["H", "4f", 0.2974, 0.5904, 0.3777], ["H", "4f", 0.4244, 0.0715, 0.3065], ["S", "2e", 0.8522, 0.25, 0.3058], ["O", "2e", 0.1159, 0.25, 0.4557], ["O", "2e", 0.6688, 0.25, 0.4093], ["O", "4f", 0.2067, 0.5838, 0.8266], ["O", "4f", 0.3319, 0.5449, 0.2634], ["F", "2e", 0.1423, 0.25, 0.9887]], "relaxed_in": "r²SCAN+U (U = 2.3 eV on Co)", "starting_structure": "a measured one, of the deuterated compound, from the Crystallography Open Database"}, "values": {"conductivity_W_per_m_K": null}, "ground_state": {"method": "r²SCAN+U", "program": "dft", "energy_above_hull_meV_per_atom": 0, "magnetic_order": "antiferromagnetic"}, "notes_on_the_results": {"notes": ["The conductivity isn't settled, since the calculation gives its phonons a mean width of 11.9% of their frequencies, which is too wide for the method, whose limit is 8%. That width may be the method's error, since the crystal has stiff bonds, with phonons up to 3625 cm⁻¹, and where such bonds swing, as in a molecular ion, this method can overstate four-phonon scattering. Without four-phonon scattering, whose calculated rates are unsure once they are so high, the mean width would be 4.5%. The fitted force constants give no imaginary phonon.", "The solution itself came to 1.25 W/(m K), as a mean over directions. That and the figures below may be far off, and count as no values. In our tests, crystals that were too anharmonic mostly came out at 0.4 to 0.9 times their measured conductivities, but CuI at 4 times. The force constants were fitted to the forces in 36 randomly displaced supercells, with Born charges found by perturbation theory with PBEsol+U, on the crystal as relaxed in that, with a U of 3.32 eV on Co.", "By direction, the solution came to 1.20 W/(m K) along a, 1.33 along b and 1.42 along c, and its principal values are 0.96, 1.33 and 1.47. The lowest lies 19° from the normal to b and c.", "The heat capacity is 2.54 MJ/(m³ K). In displacements as large as classical thermal motion's, the cubic forces are 16% of the harmonic ones. The strongest bonds set that figure, which says little of a loosely held atom. Over all the modes, most of which carry little heat, the phonons' widths are on average 11.9% of their frequencies, and would be 4.5% without four-phonon scattering. Four-phonon collisions make 30% of the scattering of those that carry the heat.", "Half of the heat is carried by phonons below 51 cm⁻¹, and nine tenths below 239, in a spectrum that reaches 3625 and whose widest gap runs from 1703 to 3436. Half is carried by free paths of over 5.6 nm, in modes that hold 0.48% of the heat capacity. Half is carried by phonons that are faster than 2.5 km/s, and half by those that live longer than 2.3 ps. These medians follow whichever modes still carry the heat, so more scattering can raise them.", "By frequency, in steps of 50 cm⁻¹ from zero, the shares of the heat are 38, 34, 6, 7, 6, 3 and 1%, with 5% above 350. By branch, counted from the lowest at each wavevector, the first 6 carry 14, 28, 21, 2, 4 and 2%, and the other 78 together 29%.", "These are the 8 modes with the largest shares of the heat on this mesh of 175 wavevectors, each with its number of equivalent wavevectors, its frequency, speed and lifetime, and their joint share: branch 3 at q = (1/7, 0, −1/7), ×2, 51 cm⁻¹, 5.3 km/s, 5.2 ps, 6.9%; branch 2 at q = (0, 0, 1/5), ×2, 28 cm⁻¹, 2.7 km/s, 14 ps, 5.3%; branch 3 at q = (0, 0, 1/5), ×2, 51 cm⁻¹, 4.6 km/s, 4.3 ps, 4.8%; branch 1 at q = (1/7, 0, −1/7), ×2, 26 cm⁻¹, 2.8 km/s, 11 ps, 4.2%; branch 2 at q = (1/7, 0, 2/35), ×2, 30 cm⁻¹, 2.8 km/s, 9.4 ps, 3.9%; branch 3 at q = (0, 1/5, 0), ×2, 50 cm⁻¹, 4.7 km/s, 3.3 ps, 3.7%; branch 2 at q = (1/7, 1/5, 2/35), ×4, 42 cm⁻¹, 2.9 km/s, 5.2 ps, 3.7%; branch 1 at q = (0, 0, 1/5), ×2, 27 cm⁻¹, 2.8 km/s, 7.3 ps, 3.0%. The modes nearest Γ also stand for the longer waves that the mesh misses, so their shares, and those of the lowest frequencies, depend on the mesh. The four-phonon rates are sampled at random, so the lifetime and share of a mode that is scattered mostly that way can be far off.", "It would be 39% higher without four-phonon scattering, the same with one isotope of each element, and the same by relaxation times. Tunnelling between modes gives 51% of it, or 0.63 W/(m K), which is left out of the shares of the heat above. Our own correction for the longest sound waves, which phono3py's mesh samples poorly, gives 10% of the conductivity. In grains of 100 nm, whose walls scatter every phonon, it is 1.18 W/(m K), or 94% as much. That includes 0.63 W/(m K) of tunnelling, which was calculated again with the walls' scattering added to the modes' widths. Of the heat in those grains, tunnelling aside, half is carried below 52 cm⁻¹ and nine tenths below 255, and the lowest three branches carry 58%. With tunnelling, the conductivity within such a grain is 1.12 W/(m K) along a, 1.29 along b and 1.29 along c. Tunnelling isn't calculated again for the mean values without four-phonon scattering and with one isotope of each element, but is held at 0.63 W/(m K).", "By the fitted force constants, the lowest optical mode at Γ is 63 cm⁻¹, with 70% of its kinetic energy on O (44% on O3 and 15% on O1) and 27% on Na; and the lowest mode of the waves that double the cell, at q = (1/2, 0, 1/2), is 45 cm⁻¹, with 63% of its kinetic energy on O (50% on O3) and 27% on Co. A mode can be low because its atoms are heavy, so these shares needn't show which atom is held most loosely.", "At 300 K its phonons are strongly damped. Heat then also shifts their frequencies, which is left out, and can change the value by a third or more. The widths and the four-phonon share may be too high, and the conductivity too low, since the crystal has stiff bonds, with phonons up to 3625 cm⁻¹, and where such bonds swing, as in a molecular ion, this method can overstate four-phonon scattering. Hydrogen's zero-point motion is large, and its effect on the force constants is left out. In our test, r²SCAN gave LiH 1.5 times its measured conductivity, and NaH 3 times a pressed pellet's.", "A separate calculation of its harmonic spectrum, by frozen waves, found no imaginary mode at its own wavevectors."]}, "run_times": {"this_property": ["Drawing of randomly displaced supercells: 5 s on 4 vCPUs (AMD EPYC).", "r²SCAN+U single point, 40 runs (spin-polarised): from 29 s (168 atoms, 2 k-points) to 8.1 min (280 atoms, 2 k-points) on 16 vCPUs, summing to 82 min.", "PBEsol+U single point, 3 runs (56 atoms, spin-polarised): from 13 s (24 k-points) to 25 s (80 k-points) on 16 vCPUs (AMD EPYC), summing to 56 s.", "PBEsol+U search for the lowest filling of the orbitals (56 atoms, 6 k-points, spin-polarised, light settings): 5.7 min on 4 vCPUs (AMD EPYC).", "PBEsol+U relaxation (56 atoms, 24 k-points, spin-polarised, 8 steps): 26 s on 16 vCPUs (AMD EPYC).", "PBEsol+U single point with band energies, 2 runs (56 atoms, 80 k-points, spin-polarised): 44 s (bands at 40 k-points) and 58 s (bands at 69 k-points) on 16 vCPUs (AMD EPYC).", "PBEsol+U DFPT permittivity and Born charges with their ground state (56 atoms, 24 k-points, further k-points of its own for the field's response, spin-polarised): 3.6 min on 16 vCPUs (AMD EPYC).", "phono3py and FourPhonon, phonon Boltzmann transport with three-phonon scattering and randomly sampled four-phonon processes, after a fit of force constants to given forces (28 atoms, 175 three-phonon q-points): 7.6 min on 16 vCPUs (AMD EPYC).", "Together these used 26 vCPU-hours."]}}